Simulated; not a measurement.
{"reaction": "FeCpCl(CO)2 → FeCp(CO)2 + Cl", "what": "Loss of Cl from dicarbonylchloro(cyclopentadienyl)iron as a radical, in the gas", "ligands": {"Cp": "cyclopentadienyl", "CO": "carbonyl"}, "about": "Each species is calculated as one uncharged molecule in vacuum, in its lowest form found, whatever its form in a real solid, liquid or vapour. Molecules are chosen to fill series, and some have never been made.", "series": ["Loss of X from FeCp(CO)2X as a radical, in the gas"], "method": {"program": "The DFT code, in Gaussian basis sets, with all electrons and scalar relativity (X2C).", "structures": "Shapes, conformers and spins were searched with the learned potential OrbMol-v2. The lowest few of each spin were then relaxed in PBE0-D3(BJ), which also gave the harmonic vibrations. That used x2c-TZVPPall on C and H, and the energies' basis on other atoms.", "energies": "Single points on those structures, each with a search for lower electronic states, in x2c-TZVPPall (quadruple zeta from K on) with added diffuse functions, and with no counterpoise correction. Open shells are unrestricted, and so is a singlet where that lowers it. Each species has the spin that is lowest in ωB97M-V, which is the main method. ωB97M(2) is a double hybrid. Its second-order term can fail badly for a partly filled d shell, above all in the first row.", "CCSD(T)": "On restricted Hartree–Fock orbitals, in x2c-TZVPPall, plus MP2's change on going to x2c-QZVPPall with added diffuse functions. Hf to Hg instead have cc-pwCVTZ-PP and cc-pwCVQZ-PP, with core potentials. The valence is correlated, with any shells just under it, and the rest is frozen. It isn't extrapolated to a complete basis.", "thermal_terms": "An ideal gas at 1 bar, of rigid rotors with PBE0-D3(BJ)'s unscaled harmonic vibrations. The entropy of modes under about 100 cm⁻¹ is damped by Grimme's formula. Only one conformer counts, so entropies and free energies of floppy molecules are rough. All the methods share these terms, and the spin–orbit shift.", "charges_and_bond_orders": "Intrinsic charges and spin populations come from the DFT code's own form of intrinsic atomic orbitals, and bond orders are Wiberg–Mayer indices in similar orbitals.", "spin_orbit_coupling": "Only degenerate radicals' first-order lowering is counted, from their PBE0 orbitals, or for a free atom from the DFT code's built-in PBE atom."}, "check_against_measurements": "On 30 measured transition metals' bond enthalpies (nearly all to F, Cl or methyl, and none of them to Zr or Hf), ωB97M-V is off by a mean of 18 kJ/mol (4.8%), and passes the marks that were set beforehand. Its changes between like molecules are 23% off, and 47 of the 49 clear ones have the right sign. The other methods' mean errors are PBE0-D3(BJ) 3.7%, r²SCAN-D4 6.2%, ωB97M(2) 5.3%, CCSD(T) 3.8% on 25. CCSD(T)'s leaves out 1 case with a free Cu atom or opposed spins, withheld by a rule made after this check showed that such values can be far off.", "check_of_the_search": "Of 139 random reactions that were searched again, with 2.5 times the effort and other random starts, 0 of 263 species and 2 of 32 saddles came out over 4 kJ/mol lower. The largest fall in a barrier was 41 kJ/mol (13%). The reaction enthalpies moved by a mean of 0.1 kJ/mol (0.04%). That leaves out 1 whose repeat hadn't ended.", "doubts": ["Some of these results are doubtful; see the notes after them."], "products_less_reactants": {"enthalpy_at_298_K_kJ_per_mol": {"ωB97M-V": 299.0, "PBE0-D3(BJ)": 280.5, "r²SCAN-D4": 292.4, "ωB97M(2)": 318.3, "CCSD(T)": 299.6}, "agreement": "The 5 values agree on its sign. They span 38 kJ/mol, or 13% of ωB97M-V's.", "its_parts_kJ_per_mol": {"ωB97M-V electronic energy": 307.2, "spin–orbit shift": -3.7, "PBE0-D3(BJ) zero-point energy": -7.0, "heating to 298 K": 2.4}, "PBE0-D3(BJ)_entropy_at_298_K_J_per_mol_K": 143, "ωB97M-V_Gibbs_energy_at_1_bar_kJ_per_mol": {"298 K": 256, "500 K": 227, "700 K": 198}, "D3(BJ)_dispersion's_part_of_PBE0's_value_kJ_per_mol": 11.6}, "the_broken_bond_in_PBE0-D3(BJ)": {"ligand": "Cl", "distances_Å": {"Fe–Cl": 2.261}, "bond_order": 0.51, "relaxed_force_constant_N_per_m": 172, "ligand's_intrinsic_charge_e": -0.51, "ligand's_Bader_charge_e": -0.58, "electronic_energy_to_part_the_unrelaxed_fragments_kJ_per_mol": 301, "their_relaxation_afterwards_kJ_per_mol": {"the rest": -13, "the ligand": 0}}, "ceilings_on_the_rate": {"method": "A rough ceiling, as no path was searched: the equilibrium constant, times the rate at which the two products would rejoin if every collision of hard spheres 5 Å across did so, and at most kT/h. A barrier to rejoining, a change of spin or the need to line up makes the real rate lower, perhaps by powers of ten. It's the forward rate alone, in the high-pressure limit, so a small molecule at a reactor's pressure can be far slower, and a surface far faster. The rates aren't checked against measurements, and an error of 10 kJ/mol changes one 8-fold at 300 °C. The methods share their entropies, whose error can be tenfold too, and isn't in the spread.", "200 °C": {"log10_of_the_rate_per_s": {"ωB97M-V": -15.6, "PBE0-D3(BJ)": -13.6, "r²SCAN-D4": -14.9, "ωB97M(2)": -17.8, "CCSD(T)": -15.7}, "spread_across_methods_in_powers_of_ten": 4.2, "in_ωB97M-V": {"set_by": "the products' parting", "ΔH_kJ_per_mol": 299, "log10_of_the_prefactor_of_exp(−ΔH/RT)_per_s": 17.4}}, "300 °C": {"log10_of_the_rate_per_s": {"ωB97M-V": -9.9, "PBE0-D3(BJ)": -8.2, "r²SCAN-D4": -9.3, "ωB97M(2)": -11.7, "CCSD(T)": -10.0}, "spread_across_methods_in_powers_of_ten": 3.4, "in_ωB97M-V": {"set_by": "the products' parting", "ΔH_kJ_per_mol": 299, "log10_of_the_prefactor_of_exp(−ΔH/RT)_per_s": 17.4}}, "400 °C": {"log10_of_the_rate_per_s": {"ωB97M-V": -5.9, "PBE0-D3(BJ)": -4.4, "r²SCAN-D4": -5.4, "ωB97M(2)": -7.4, "CCSD(T)": -5.9}, "spread_across_methods_in_powers_of_ten": 2.9, "in_ωB97M-V": {"set_by": "the products' parting", "ΔH_kJ_per_mol": 299, "log10_of_the_prefactor_of_exp(−ΔH/RT)_per_s": 17.3}}}, "species": [{"species": "FeCpCl(CO)2", "name": "dicarbonylchloro(cyclopentadienyl)iron", "formula": "C7H5ClFeO2", "spin": "singlet", "spins_tried": ["singlet", "triplet", "quintet"], "starts_relaxed": {"by the learned potential": 58, "by DFT, until clearly higher": 5}, "in_PBE0-D3(BJ)": {"bonds_to_the_centre": [{"ligand": "Cp", "count": 1, "binds": "by 5 of its 5 possible donor atoms", "distances_Å": {"Fe–C": [2.074, 2.075, 2.097, 2.098, 2.111]}, "sum_of_those_bonds'_orders": 1.36, "ligand's_intrinsic_charge_e": -0.19}, {"ligand": "Cl", "count": 1, "distances_Å": {"Fe–Cl": 2.261}, "bond_order": 0.51, "relaxed_force_constant_N_per_m": 172, "ligand's_intrinsic_charge_e": -0.51}, {"ligand": "CO", "count": 2, "distances_Å": {"Fe–C": 1.768}, "bond_order": 0.88, "relaxed_force_constant_N_per_m": 290, "ligand's_intrinsic_charge_e": -0.02}], "angles_degrees": {"C–Fe–C": [94], "C–Fe–Cl": [88], "C–Fe–Cp": [126], "Cl–Fe–Cp": [123]}, "centre's_charge_e": {"intrinsic": 0.74, "Bader": 0.91}, "dipole_moment_D": 5.33, "highest_filled_level_eV": -6.69, "orbital_gap_eV": 5.14, "zero_point_energy_kJ_per_mol": 275.1, "entropy_at_298_K_J_per_mol_K": 423, "strongest_harmonic_infrared_bands_[cm⁻¹,km/mol]": [[578, 62], [594, 53], [646, 52], [2132, 772], [2166, 684]], "atoms_Å": "Fe 0.000 0.000 0.000; C -0.159 2.015 0.465; C 1.123 1.543 0.813; C 0.965 0.514 1.791; C -0.417 0.370 2.036; C -1.123 1.282 1.222; H -0.373 2.784 -0.261; H 2.057 1.891 0.401; H 1.755 -0.058 2.250; H -0.864 -0.386 2.659; H -2.194 1.393 1.174; Cl -0.840 -2.083 0.261; C -0.973 0.144 -1.469; O -1.614 0.253 -2.399; C 1.384 -0.727 -0.822; O 2.290 -1.189 -1.328"}}, {"species": "FeCp(CO)2", "name": "dicarbonyl(cyclopentadienyl)iron", "formula": "C7H5FeO2", "spin": "doublet", "⟨S²⟩_in_ωB97M-V": 0.769, "spins_tried": ["doublet", "quartet"], "starts_relaxed": {"by the learned potential": 30, "by DFT, until clearly higher": 2}, "in_PBE0-D3(BJ)": {"bonds_to_the_centre": [{"ligand": "Cp", "count": 1, "binds": "by 5 of its 5 possible donor atoms", "distances_Å": {"Fe–C": [2.106, 2.115, 2.122, 2.132, 2.145]}, "sum_of_those_bonds'_orders": 1.06, "ligand's_intrinsic_charge_e": -0.42}, {"ligand": "CO", "count": 2, "distances_Å": {"Fe–C": 1.753}, "bond_order": 1.02, "relaxed_force_constant_N_per_m": 332, "ligand's_intrinsic_charge_e": -0.14}], "angles_degrees": {"C–Fe–C": [93], "C–Fe–Cp": [130]}, "centre's_charge_e": {"intrinsic": 0.71, "Bader": 0.79}, "centre's_intrinsic_spin_population": 1.11, "dipole_moment_D": 2.63, "highest_filled_level_eV": -6.19, "orbital_gap_eV": 4.37, "zero_point_energy_kJ_per_mol": 268.1, "entropy_at_298_K_J_per_mol_K": 401, "strongest_harmonic_infrared_bands_[cm⁻¹,km/mol]": [[589, 55], [667, 54], [831, 58], [2061, 1104], [2118, 964]], "atoms_Å": "Fe 0.000 0.000 0.000; C 1.154 -0.134 1.803; C -0.190 -0.562 2.030; C -0.439 -1.693 1.219; C 0.713 -1.932 0.438; C 1.704 -0.967 0.814; H 1.643 0.698 2.284; H -0.884 -0.119 2.727; H -1.370 -2.235 1.161; H 0.843 -2.721 -0.285; H 2.698 -0.895 0.401; C 0.605 0.276 -1.622; O 1.049 0.466 -2.659; C -0.745 1.585 0.101; O -1.196 2.633 0.193"}}, {"species": "Cl", "name": "chlorine atom", "formula": "Cl", "smiles": "[Cl]", "spin": "doublet", "⟨S²⟩_in_ωB97M-V": 0.752}], "notes_on_the_results": {"doubts": ["CCSD(T) is unsure for FeCpCl(CO)2, whose T1 diagnostic is 0.049.", "CCSD(T) is unsure for FeCp(CO)2, whose T1 diagnostic is 0.043."]}, "run_times": ["search over shapes, conformers and spins, with the learned potential OrbMol-v2, 2 runs (15 to 16 atoms): 102 to 211 s each on 4 vCPUs (AMD EPYC).", "PBE0-D3(BJ) relaxations and vibrations, in the DFT code, 2 runs (15 to 16 atoms): 569 to 1,512 s each on 8 vCPUs (AMD EPYC).", "single points in four functionals, with PBE0's charges and bond orders, in the DFT code, 2 runs (15 to 16 atoms): 340 to 743 s each on 8 vCPUs (AMD EPYC).", "PBE0-D3(BJ) relaxations and vibrations, in the DFT code (1 atoms): 5 s on 4 vCPUs (Intel Xeon).", "single points in four functionals, with PBE0's charges and bond orders, in the DFT code (1 atoms): 7 s on 4 vCPUs (Intel Xeon).", "CCSD(T) in a triple-zeta basis, and MP2 in a quadruple-zeta one, in the DFT code (16 atoms): 825 s on 32 vCPUs (AMD EPYC).", "CCSD(T) in a triple-zeta basis, and MP2 in a quadruple-zeta one, in the DFT code (15 atoms): 68 s on one H200.", "CCSD(T) in a triple-zeta basis, and MP2 in a quadruple-zeta one, in the DFT code (1 atoms): 4 s on 4 vCPUs (AMD EPYC).", "PBE0-D3(BJ) single points of the two unrelaxed fragments, in the DFT code (15 atoms): 37 s on 4 vCPUs (AMD EPYC)."]}